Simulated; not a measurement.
{"formula": "Na2Ag2NiCl6", "space_group": "C2/m", "property": "electric field gradients and quadrupole couplings", "method": {"name": "r²SCAN+U+rVV10 (U = 2.4 eV on Ni)", "program": "our DFT code", "known_error": "In our tests on 74 crystals, none a known magnet or with a U, 83 quadrupole couplings lay typically 10% from the measured ones, but small ones can be far off, and in four salts with nearly degenerate d orbitals Fe's Mössbauer splittings were mostly 1.6 to 3 times too large."}, "notes": ["The gradients are for atoms at rest. Vzz is the tensor's principal value of largest size. A coupling is the size of eQVzz/h, for the isotope's tabulated quadrupole moment Q (Stone, IAEA, INDC(NDS)-0833, 2021). A site's number counts its element's sites in the structure's order.", "The gradient at Ni is less sure than the known error says. In our repeats of gradients over 0.3 × 10²¹ V/m² that passed our other checks, our DFT code's and VASP's sizes differed by over a quarter at 17 of 48 sites of Ni and 12 of 44 of Ir, against 4% of all others.", "The gradients are those of the magnetic state, whose order, uneven filling of the orbitals or slight distortion can give a site a gradient or an asymmetry that the structure's symmetry forbids. Where it makes a site's atoms differ, the largest is given. An NQR line leaves out the hyperfine field of that order, which would split it.", "The remaining notes are on the crystal's structure and ground state.", "In our tests on five chlorides and bromides, the gap in r²SCAN with a U was up to 1.5 eV too narrow.", "r²SCAN+U+rVV10 can choose the wrong magnetic order, or give one to a crystal that really has none."], "caution": "Some of these results are doubtful; see the notes after them.", "values": {"sites": {"Na": {"Vzz_1e21_V_per_m2": 0.41, "asymmetry": 0.35, "isotope": "23Na", "quadrupole_coupling_size_MHz": 1.03, "highest_NQR_line_MHz": 0.526}, "Ag": {"Vzz_1e21_V_per_m2": -3.68, "asymmetry": 0.33}, "Ni": {"Vzz_1e21_V_per_m2": -2.89, "asymmetry": 0.01, "isotope": "61Ni", "quadrupole_coupling_size_MHz": 11.3, "highest_NQR_line_MHz": 5.67}, "Cl1": {"Vzz_1e21_V_per_m2": 5.02, "asymmetry": 0.4, "Vzz_axis": "towards a neighbouring Ni", "isotope": "35Cl", "quadrupole_coupling_size_MHz": 9.91, "highest_NQR_line_MHz": 5.08}, "Cl2": {"Vzz_1e21_V_per_m2": 8.43, "asymmetry": 0.9, "Vzz_axis": "towards a neighbouring Ni", "isotope": "35Cl", "quadrupole_coupling_size_MHz": 16.7, "highest_NQR_line_MHz": 9.38}}}, "structure": {"cell": {"a": 6.714, "b": 11.36, "c": 6.539, "beta": 109.95}, "sites": [["Na", "4g", 0, 0.335, 0], ["Ag", "4h", 0, 0.1788, 0.5], ["Ni", "2a", 0, 0, 0], ["Cl", "4i", 0.2171, 0, 0.777], ["Cl", "8j", 0.2278, 0.1527, 0.2373]], "relaxed_in": "r²SCAN+U+rVV10 (U = 2.4 eV on Ni)", "starting_structure": "a calculated one from the Alexandria database"}, "ground_state": {"method": "r²SCAN+U+rVV10", "program": "our DFT code", "energy_above_hull_meV_per_atom": 40, "magnetic_order": "antiferromagnetic"}, "notes_on_the_results": {"notes": ["By Löwdin's projections, Cl1's p orbital along the axis of Vzz holds 1.83 electrons, and the two across it 1.91 each on average; Cl2's p orbital along the axis of Vzz holds 1.81 electrons, and the two across it 1.92 each on average. These counts move charge from anions to cations, so they compare only between sites with like neighbours, and to about 0.03 electron. In our tests an imbalance of under 0.2 electron followed the gradient poorly.", "Where the asymmetry is near 1, Vzz's sign and axis say little.", "The remaining notes are on the crystal's structure and ground state.", "The crystal's relaxation moved far from the starting structure."]}, "run_times": {"this_property": ["Our DFT code, r²SCAN+U+rVV10 single point with electric field gradients (22 atoms, 96 k-points, spin-polarised): 67 s on 16 vCPUs (Intel Xeon).", "Our DFT code, r²SCAN+U+rVV10 single point (22 atoms, 96 k-points, spin-polarised): 68 s on 16 vCPUs (Intel Xeon).", "Together these used 36 vCPU-minutes."]}}